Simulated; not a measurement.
{"formula": "TiCuSi", "space_group": "P-62m", "property": "electric field gradients and quadrupole couplings", "method": {"name": "r²SCAN", "program": "our DFT code", "known_error": "In our tests on 74 crystals, none a known magnet or with a U, 83 quadrupole couplings lay typically 10% from the measured ones, but small ones can be far off, and in four salts with nearly degenerate d orbitals Fe's Mössbauer splittings were mostly 1.6 to 3 times too large."}, "notes": ["The gradients are for atoms at rest. Vzz is the tensor's principal value of largest size. A coupling is the size of eQVzz/h, for the isotope's tabulated quadrupole moment Q (Stone, IAEA, INDC(NDS)-0833, 2021). A site's number counts its element's sites in the structure's order.", "The gradients are those of the magnetic state, whose order, uneven filling of the orbitals or slight distortion can give a site a gradient or an asymmetry that the structure's symmetry forbids. Where it makes a site's atoms differ, the largest is given. An NQR line leaves out the hyperfine field of that order, which would split it.", "The remaining notes are on the crystal's structure and ground state.", "r²SCAN can give a metal moments that are too large, or that the real one lacks, and can choose the wrong order."], "caution": "Some of these results are doubtful; see the notes after them.", "values": {"sites": {"Ti": {"Vzz_1e21_V_per_m2": -1.42, "asymmetry": 0.4, "isotope": "49Ti", "quadrupole_coupling_size_MHz": 8.51, "highest_NQR_line_MHz": 1.79}, "Cu": {"Vzz_1e21_V_per_m2": -0.31, "asymmetry": 0.29, "Vzz_axis": "at right angles to c", "isotope": "63Cu", "quadrupole_coupling_size_MHz": 1.64, "highest_NQR_line_MHz": 0.833}, "Si1": {"Vzz_1e21_V_per_m2": 0.32, "asymmetry": 0.0}, "Si2": {"Vzz_1e21_V_per_m2": -2.41, "asymmetry": 0.0}}}, "structure": {"cell": {"a": 6.128, "c": 3.784}, "sites": [["Ti", "3f", 0.4253, 0, 0], ["Cu", "3g", 0.7568, 0, 0.5], ["Si", "1a", 0, 0, 0], ["Si", "2d", "1/3", "2/3", 0.5]], "relaxed_in": "r²SCAN", "starting_structure": "a calculated one from the Alexandria database"}, "ground_state": {"method": "r²SCAN", "program": "our DFT code", "energy_above_hull_meV_per_atom": 25, "magnetic_order": "antiferromagnetic"}, "repeats": [{"of": "a calculation of field gradients", "report": ["Electric field gradients at Cu, by VASP in r²SCAN, for the crystal at rest. Vzz is the tensor's principal value of largest size, in 10²¹ V/m², and η its asymmetry. C_Q is the size of eQVzz/h, for ⁶³Cu, which has spin 3/2 and Q = −220 mb. Every atom is held where it was in our DFT code's calculation of the field gradients.", "Cu: Vzz = +0.29 along c and η = 0.58, so ⁶³Cu has C_Q = 1.54 MHz and its NQR line at 0.813 MHz.", "Vzz at other sites: Ti −1.50, Si1 +0.26, Si2 −2.40.", "In our tests in r²SCAN, gradients of under 10²¹ V/m² differed between the two codes by 0.09 × 10²¹ or more at one site in ten.", "The number of sites follows from the structure, which the repeat holds, so it isn't checked."]}], "notes_on_the_results": {"notes": ["By Löwdin's projections, Cu's d orbitals hold 9.67 electrons, and dxy + dx²−y² − (dxz + dyz)/2 − dz² is 0.00, with z along the axis of Vzz. These counts move charge from anions to cations, so they compare only between sites with like neighbours, and to about 0.03 electron. A positive imbalance makes Vzz more positive, but uneven p orbitals, which aren't counted, often outweigh it.", "At Ti, Si1 and Si2, a coarser mesh of k-points may change the gradient by up to a quarter, or by 0.04 × 10²¹ V/m² where it is small.", "The remaining notes are on the crystal's structure and ground state.", "The crystal lies 25 meV per atom above another structure of this formula, one from the Materials Project in space group Pnma."]}, "run_times": {"this_property": ["Our DFT code, r²SCAN single point with electric field gradients, 2 runs (18 atoms, spin-polarised): 40 s (448 k-points) and 72 s (1,089 k-points) on 16 vCPUs (Intel Xeon).", "Our DFT code, r²SCAN single point (18 atoms, 448 k-points, spin-polarised): 44 s on 16 vCPUs (Intel Xeon).", "Together these used 42 vCPU-minutes."]}}